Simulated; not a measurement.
{"formula": "La3Ni4As4", "space_group": "Immm", "property": "electric field gradients and quadrupole couplings", "method": {"name": "r²SCAN", "program": "our DFT code", "known_error": "In our tests on 74 crystals, 83 quadrupole couplings of various elements lay typically 10% from the measured ones, and within 25% four times in five, though small ones can be far off."}, "notes": ["The gradients are for atoms at rest. Vzz is the tensor's principal value of largest size. A coupling is the size of eQVzz/h, for the isotope's tabulated quadrupole moment Q (Stone, IAEA, INDC(NDS)-0833, 2021). A site's number counts its element's sites in the structure's order."], "caution": "Some of these results are doubtful; see the notes after them.", "structure": {"cell": {"a": 4.143, "b": 4.193, "c": 24.036}, "sites": [["La", "2a", 0, 0, 0], ["La", "4j", 0.5, 0, 0.1533], ["Ni", "4i", 0, 0, 0.2493], ["Ni", "4j", 0.5, 0, 0.4024], ["As", "4i", 0, 0, 0.444], ["As", "4j", 0.5, 0, 0.3024]], "relaxed_in": "r²SCAN", "starting_structure": "a calculated one from the Open Quantum Materials Database"}, "values": {"sites": {"La1": {"Vzz_1e21_V_per_m2": -3.11, "asymmetry": 0.14, "isotope": "139La", "quadrupole_coupling_size_MHz": 15.5, "highest_NQR_line_MHz": 3.32}, "La2": {"Vzz_1e21_V_per_m2": -1.79, "asymmetry": 0.33, "isotope": "139La", "quadrupole_coupling_size_MHz": 8.92, "highest_NQR_line_MHz": 1.89}, "Ni1": {"Vzz_1e21_V_per_m2": 1.54, "asymmetry": 0.25, "isotope": "61Ni", "quadrupole_coupling_size_MHz": 6.05, "highest_NQR_line_MHz": 3.06}, "Ni2": {"Vzz_1e21_V_per_m2": 2.61, "asymmetry": 0.68, "isotope": "61Ni", "quadrupole_coupling_size_MHz": 10.2, "highest_NQR_line_MHz": 5.5}, "As1": {"Vzz_1e21_V_per_m2": 19.4, "asymmetry": 0.07, "Vzz_axis": "along c", "isotope": "75As", "quadrupole_coupling_size_MHz": 146, "highest_NQR_line_MHz": 73.1}, "As2": {"Vzz_1e21_V_per_m2": 2.4, "asymmetry": 0.96, "Vzz_axis": "along c (towards a neighbouring Ni)", "isotope": "75As", "quadrupole_coupling_size_MHz": 18.0, "highest_NQR_line_MHz": 10.3}}}, "ground_state": {"method": "r²SCAN", "program": "our DFT code", "energy_above_hull_meV_per_atom": 47, "magnetic_order": "none"}, "notes_on_the_results": {"notes": ["By Löwdin's projections, As1's p orbital along the axis of Vzz holds 1.07 electrons, and the two across it 1.36 each on average; As2's p orbital along the axis of Vzz holds 1.29 electrons, and the two across it 1.30 each on average. These counts move charge from anions to cations, so they compare only between sites with like neighbours, and to about 0.03 electron. In our tests such counts followed large changes of a gradient, but not always those of about 10%.", "The gradient at Ni1 and Ni2 is less sure than the known error says. In our repeats of gradients over 0.3 × 10²¹ V/m² that passed our other checks, our DFT code's and VASP's sizes differed by over a quarter at 17 of 48 sites of Ni and 12 of 44 of Ir, against 4% of all others.", "At La1, La2, Ni1 and Ni2, a coarser mesh of k-points may change the gradient by up to a quarter, or by 0.04 × 10²¹ V/m² where it is small.", "Where the asymmetry is near 1, Vzz's sign and axis say little."]}, "run_times": {"this_property": ["Our DFT code, r²SCAN single point with electric field gradients (11 atoms, 945 k-points): 28 s on 16 vCPUs (AMD EPYC).", "Our DFT code, r²SCAN single point with electric field gradients (11 atoms, 384 k-points): 34 s on 4 vCPUs (AMD EPYC).", "Our DFT code, r²SCAN single point (11 atoms, 384 k-points): 45 s on 4 vCPUs (AMD EPYC).", "Together these used 13 vCPU-minutes."]}}